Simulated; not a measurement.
{"formula": "La3Bi5O12", "space_group": "I-43m", "property": "relaxed structure and formation energy", "method": {"name": "r²SCAN", "program": "dft", "known_error": "On oxides and halides in our tests, it missed measured formation enthalpies by 0.07 eV per atom and volumes by 1% on average. Its competing phases and elements may have used any of our builds. Put on one zero, their energies agreed within 0.13 meV per atom in nine of ten, but about one magnetic run in fifty ended in another state."}, "notes": ["A learned potential took the relaxation's first steps, and DFT finished it. No distortion of lower symmetry was looked for, except any that an order of spins or orbitals brings, so the crystal may be unstable against one.", "The values with spin–orbit coupling rest on a further run, with no atom moved. All the others leave it out. In our tests on four compounds of Pb, formation energies lay 0.12 eV per atom below measured enthalpies on average without the coupling, and 0.03 below with it.", "The hull is built from a list of measured and predicted phases of these elements, in the same method. Most of those were relaxed by a learned potential and then loosely by DFT, which in a few left the potential's cell as it was.", "Without spin–orbit coupling, which lowers free atoms of Tl, Pb, Bi and Po, the cohesive energy is too high.", "A label such as Bi1 counts that element's sites, in the structure's order.", "The formation energy is relative to double hcp La, rhombohedral Bi and O₂ molecules.", "Our list of phases has no other structure of this formula, so none was compared.", "With spin–orbit coupling a gap in r²SCAN is usually too narrow, so it needn't be nearer the real one than the gap without."], "caution": "Some of these results are doubtful; see the notes after them.", "structure": {"cell": {"a": 11.355}, "sites": [["La", "12d", 0.25, 0.5, 0], ["Bi", "8c", 0.2446, 0.2446, 0.2446], ["Bi", "12e", 0.2786, 0, 0], ["O", "24g", 0.1032, 0.1032, 0.3884], ["O", "24g", 0.1359, 0.1359, 0.6621]], "relaxed_in": "r²SCAN", "before_relaxation": {"source": "a guess, made by putting other elements into another crystal's structure, and relaxing or resizing it with learned potentials", "space_group": "I-43m", "cell": {"a": 11.384}, "sites": [["La", "12d", 0.25, 0.5, 0], ["Bi", "8c", 0.2443, 0.2443, 0.2443], ["Bi", "12e", 0.2796, 0, 0], ["O", "24g", 0.1028, 0.1028, 0.3894], ["O", "24g", 0.1366, 0.1366, 0.6615]]}}, "values": {"formation_energy_eV_per_atom": -2.251, "energy_above_hull_meV_per_atom": 0, "cohesive_energy_eV_per_atom": 5.12, "band_gap_eV": 3.29, "gap_is_direct": true, "least_direct_gap_eV": 3.29, "density_g_per_cm3": 7.5, "volume_Å3_per_atom": 18.3, "magnetic_order": "none", "formation_energy_with_spin_orbit_eV_per_atom": -2.154, "band_gap_with_spin_orbit_eV": 3.18, "least_direct_gap_with_spin_orbit_eV": 3.18, "dimensions_of_bonding": 3, "is_polar": false, "nearest_neighbours_Å": {"Bi–O": 2.07, "La–O": 2.4}, "neighbours": {"La": "8 O (4 at 2.40 and 4 at 2.73 Å)", "Bi1": "6 O (3 at 2.14 and 3 at 2.80 Å) [BiO₃ trigonal pyramid]", "Bi2": "4 O (2 at 2.07 and 2 at 2.28 Å) [BiO₄, all to one side, with angles of 80, 106 and 146°]", "O1": "2 Bi at 2.07 and 2.80 Å and 2 La at 2.40 Å", "O2": "2 Bi at 2.14 and 2.28 Å (137° apart) and 2 La at 2.73 Å"}, "shortest_distances_of_other_pairs_Å": {"La–Bi": 3.79, "Bi–Bi": 3.95}, "lowest_mixture_of_other_formulas": [{"formula": "La10Bi8O27", "space_group": "P1", "share_of_atoms": 0.675, "formation_energy_eV_per_atom": -2.662, "structure_is_from": "the Materials Project"}, {"formula": "Bi2O3", "space_group": "P2_1/c", "share_of_atoms": 0.325, "formation_energy_eV_per_atom": -1.284, "structure_is_from": "the Materials Project"}], "energy_above_that_mixture_meV_per_atom": -37}, "notes_on_the_results": {"notes": ["Through its 8 O, La shares edges with 4 La and 8 Bi. Through its 6 O, Bi1 shares edges with 6 La, and corners with 6 Bi (Bi–O–Bi 107 to 137°). Through its 4 O, Bi2 shares edges with 4 La, and corners with 4 Bi (Bi–O–Bi 107 to 137°).", "The relaxed crystal is itself among the listed phases, one built by analogy with a form of La₃Sb₅O₁₂.", "No moments survive from a start with parallel spins.", "The band gap is direct, at a point near k = (0.27, 0.2, 0.2). The valence bands are as high at a point near k = (0.2, 0.2, 0), to within 0.01 eV. Here k is in the reciprocal axes of the conventional cell.", "Its band edges weren't searched for again with spin–orbit coupling, so its gap with that may be too wide.", "Without spin–orbit coupling, a wide gap in r²SCAN of an oxide of Bi is typically within about 10% of the measured edge of absorption."]}, "run_times": {"relaxation_and_ground_state": ["The learned potential PET-MAD, first guess at the structure, which DFT may not use (40 atoms): 17 s on 4 vCPUs (AMD EPYC).", "r²SCAN single point, 2 runs (40 atoms): 13 s (4×4×4 k-mesh) and 16 s (3×3×3 k-mesh, spin-polarised) on 16 vCPUs (AMD EPYC).", "r²SCAN single point (40 atoms, 2×2×2 k-mesh): 16 s on 4 vCPUs (AMD EPYC).", "r²SCAN relaxation (40 atoms, 3×3×3 k-mesh, 6 steps): 19 s on 16 vCPUs (AMD EPYC).", "r²SCAN single point with band energies, 2 runs (40 atoms, 3×3×3 k-mesh): 31 s (bands at 23 k-points) and 38 s (bands at 30 k-points) on 16 vCPUs (AMD EPYC).", "r²SCAN+SOC single point with band energies (40 atoms, 2×2×2 k-mesh, bands at 8 k-points): 38 s on 16 vCPUs (AMD EPYC).", "Together these used 44 vCPU-minutes."]}}